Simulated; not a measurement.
{"material": "amorphous HfAl₂O₅", "defect": "As in place of Al", "method": "These results are calculated by density functional theory, in the hybrid HSE06 unless a key names another functional. The film is modelled by 6 periodic cells, with no surface, which were chosen from 8 for a low energy and a wide gap. First the learned potential PET-MAD-S 1.6 quenched them from the melt at about 70 K/ps, with springs to keep hot anions from pairing. r²SCAN then aged each by keeping whichever of over 100 local disturbances lowered it, and r²SCAN+rVV10 relaxed it to zero stress. Plain r²SCAN then relaxed its atoms once more. Each site is a random Al atom of a cell. The film only relaxes about the defect, and isn't melted or annealed with it, so an impurity that was there during growth may be bonded otherwise. Our plane-wave PAW DFT code relaxed each charge at fixed volume and spin, first in r²SCAN (500 eV) from distorted starts and from the neighbouring charges' structures, and then in HSE06 (450 eV) from the best of those, at the k-point (¼, ¼, ¼), with Γ too for the band edges. Spin–orbit coupling and zero-point motion are left out. Charged cells have Kumagai and Oba's correction, and vertical levels that of Gake et al., both in our own code, with the film's dielectric constants from perturbation theory in r²SCAN, at Γ in one to three of its cells.", "known_error": "In our tests, mostly on vacancies, H and main-group guests in oxides and nitrides, a site's thermodynamic level in HSE06 moved by 0.05 eV in VASP at the same structures (root mean square), by 0.2 in a cell four times as large, and by 0.2 with 60% more starts, which moved a mean of six sites by 0.1. Most hardly moved, and a few by 1 eV or more. Those starts moved HSE06's vertical levels by 0.4 eV, and formation energies in both HSE06 and r²SCAN by 0.2, apart from two sites in Si₃N₄. Where we compared them, HSE06's gaps of such cells lay from about 1.5 eV under measured ones (SiO₂ and AlN) to about 1 over (Nb₂O₅), so whether a level near an edge is in a real film's gap isn't settled.", "check_against_measurements": "In HSE06, eleven vertical levels in amorphous oxides were 0.9 eV from measured absorption, photoemission and detrapping energies (root mean square), which misses our bar of 0.6, though an absorption also has the attraction that these leave out. The error in a change was 1.2 eV, against 2.1 for predicting none. HSE06's thermodynamic levels in two silicate glasses failed against redox potentials in melts: under 80% of pairs were in order, and changes were worse than predicting none. A melt compensates each charge and these cells don't, and the errors follow the defect's charge, by about 1 eV for each unit.", "definitions": "A level is the Fermi level at which two relaxed charges are equal in energy, whatever barrier lies between them. A vertical level keeps the atoms of its first charge, and has no attraction between electron and hole. Each method's edges are its own highest filled and lowest empty levels of the same cell with nothing added. They can be tail states, and they and the film's own traps can lie on the miscoordinated atoms that a fast quench leaves. U is the level at which a charge gains an electron less that at which it loses one. It is given only at sites where every carrier is on or beside the defect, and the spin on the As changes in both steps with no bond between anions made or broken, so its mean needn't be the difference of the mean levels. A carrier counts as spread if under about half of it lies in a sphere of 15 atoms' volume. So small a cell can't hold a shallow, hydrogen-like state. A state with no unpaired electron is spin-restricted. Each method has its own state of each charge, which is the lowest that it found, except that one with a spread carrier has to be 0.7 eV lower to count, and one with a carrier trapped elsewhere 0.5 eV. Charges that weren't tried can be lower, as the film itself can trap further carriers. A bond is any contact within 0.45 Å of the covalent radii's sum that no third atom bridges at over 80°. Formation energies have the Fermi level at the method's own valence edge, and exchange atoms with black As and fcc Al. They leave out what the glass itself gained, where undoing the defect shows a gain. If the As held all the change, its formal valence would be the charge plus 3. An atom's spin or share is that in its Voronoi cell.", "charges_tried": ["+2", "+1", "0", "−1"], "site": "3 of 6", "place_angstrom": [7.59, 6.3, 1.47], "bonds_of_the_Al_that_was_there_in_r2scan": "O at 1.74, O at 1.75, O at 1.79, O at 1.80 Å", "the_host_cells_atoms_by_number_of_bonds_in_r2scan": {"Al": {"4": 9, "5": 15, "6": 4}, "Hf": {"6": 4, "7": 8, "8": 2}, "O": {"2": 1, "3": 47, "4": 22}}, "structure_before_relaxing_made_from_the_r2scan_host": {"lattice_angstrom": [[10.481, 0.263, -0.038], [0.264, 10.59, -0.136], [-0.039, -0.135, 10.837]], "positions_angstrom": {"Al1": [2.54, 3.18, 4.39], "Al2": [7.61, 3.88, 3.61], "Al3": [4.09, 4.8, 6.17], "Al4": [2.14, 8.14, 10.09], "Al5": [4.67, 5.15, 3.28], "Al6": [9.76, 1.92, 10.57], "Al7": [1.59, 0.49, 8.94], "Al8": [3.72, 10.26, 3.5], "Al9": [9.7, 6.68, 6.04], "Al10": [6.31, 9.16, 2.06], "Al11": [3.95, 3.42, 10.56], "Al12": [9.69, 4.06, 1.84], "Al13": [10.24, 7.91, 8.89], "Al14": [4.96, 1.39, 8.42], "Al15": [0.6, 8.87, 3.81], "Al16": [2.54, 2.82, 7.79], "Al17": [7.03, 5.8, 5.54], "Al18": [2.71, 5.88, 8.88], "Al19": [3.35, 7.82, 2.44], "Al20": [9.65, 8.5, 0.91], "Al21": [8.26, 8.24, 3.76], "Al22": [1.1, 8.61, 6.72], "Al23": [0.82, 0.79, 4.53], "Al24": [1.73, 5.48, 1.15], "Al25": [1.81, 6.0, 4.28], "Al26": [3.59, 10.35, 6.35], "Al27": [10.05, 3.88, 5.13], "Hf28": [7.59, 8.49, 7.12], "Hf29": [4.67, 6.72, 10.85], "Hf30": [1.92, 1.95, 1.38], "Hf31": [9.55, 1.03, 7.12], "Hf32": [7.17, 3.52, 10.49], "Hf33": [4.58, 7.74, 7.24], "Hf34": [7.5, 0.05, 9.79], "Hf35": [8.48, 0.85, 2.29], "Hf36": [7.74, 6.49, 9.3], "Hf37": [5.11, 1.92, 2.23], "Hf38": [4.42, 10.18, 0.06], "Hf39": [10.28, 4.29, 8.42], "Hf40": [7.05, 3.12, 7.06], "Hf41": [6.4, 0.3, 5.38], "O42": [5.92, 7.19, 5.9], "O43": [7.96, 4.56, 1.71], "O44": [9.86, 8.2, 7.03], "O45": [2.31, 8.97, 3.36], "O46": [3.54, 5.99, 7.27], "O47": [9.78, 6.16, 9.02], "O48": [5.51, 3.45, 0.78], "O49": [1.46, 7.47, 8.39], "O50": [1.8, 4.37, 8.51], "O51": [10.19, 2.38, 1.48], "O52": [0.83, 7.2, 5.14], "O53": [5.82, 8.59, 0.39], "O54": [3.98, 3.45, 3.28], "O55": [5.61, 10.54, 9.31], "O56": [8.08, 6.46, 7.06], "O57": [5.83, 0.27, 1.38], "O58": [9.23, 0.88, 9.25], "O59": [10.29, 5.06, 6.48], "O60": [0.83, 10.07, 7.77], "O61": [8.57, 6.69, 4.64], "O62": [2.51, 3.87, 0.84], "O63": [0.13, 5.12, 1.5], "O64": [9.0, 2.91, 7.6], "O65": [8.76, 10.03, 0.68], "O66": [7.3, 4.57, 8.74], "O67": [1.02, 1.2, 10.51], "O68": [7.99, 1.82, 0.42], "O69": [9.35, 3.62, 10.21], "O70": [10.23, 0.31, 3.19], "O71": [5.78, 4.56, 6.37], "O72": [2.15, 6.3, 10.61], "O73": [7.14, 7.6, 2.54], "O74": [0.38, 8.28, 10.57], "O75": [5.58, 1.7, 6.75], "O76": [7.02, 2.29, 3.01], "O77": [7.91, 10.47, 7.52], "O78": [7.94, 1.5, 5.73], "O79": [4.77, 8.89, 3.0], "O80": [2.9, 8.75, 6.54], "O81": [3.98, 2.82, 8.86], "O82": [4.47, 6.33, 1.99], "O83": [0.94, 2.09, 8.15], "O84": [2.09, 6.49, 2.61], "O85": [7.81, 9.14, 5.25], "O86": [3.59, 5.64, 4.64], "O87": [0.47, 9.8, 5.34], "O88": [3.74, 1.65, 11.16], "O89": [6.23, 7.64, 8.49], "O90": [0.09, 1.95, 5.62], "O91": [8.02, 4.15, 5.43], "O92": [2.73, 9.84, 9.73], "O93": [4.16, 5.06, 9.86], "O94": [9.83, 8.37, 2.75], "O95": [8.5, 8.55, 9.11], "O96": [3.12, 0.86, 7.83], "O97": [5.28, 9.72, 6.41], "O98": [4.96, 0.77, 4.01], "O99": [6.61, 2.11, 9.07], "O100": [3.21, 0.46, 2.07], "O101": [6.57, 5.88, 0.04], "O102": [3.09, 3.32, 6.12], "O103": [1.64, 2.03, 3.42], "O104": [3.3, 8.44, 0.77], "O105": [1.22, 4.37, 4.44], "O106": [2.6, 0.41, 5.05], "O107": [7.59, 10.04, 3.11], "O108": [8.67, 7.14, 0.4], "O109": [3.78, 7.56, 9.22], "O110": [6.33, 5.11, 3.8], "O111": [9.38, 3.67, 3.52], "As112": [7.59, 6.3, 1.47]}}, "gap_in_hse06_ev": 5.73, "gap_in_r2scan_ev": 4.53, "levels": [{"charges": "+2/+1", "above_valence_edge_in_hse06_ev": 2.18, "below_conduction_edge_in_hse06_ev": 3.55, "above_valence_edge_in_r2scan_ev": 1.2}, {"charges": "+1/0", "above_valence_edge_in_hse06_ev": 1.64, "below_conduction_edge_in_hse06_ev": 4.09, "above_valence_edge_in_r2scan_ev": 0.86}, {"charges": "0/−1", "above_valence_edge_in_hse06_ev": 4.48, "below_conduction_edge_in_hse06_ev": 1.25, "above_valence_edge_in_r2scan_ev": 3.63}, {"charges": "+2/0", "above_valence_edge_in_hse06_ev": 1.91, "below_conduction_edge_in_hse06_ev": 3.82, "above_valence_edge_in_r2scan_ev": 1.03}], "vertical_levels": [{"from_charge": "+2", "to_charge": "+1", "above_valence_edge_in_hse06_ev": 4.92, "below_conduction_edge_in_hse06_ev": 0.81}, {"from_charge": "+1", "to_charge": "+2", "above_valence_edge_in_hse06_ev": 0.04, "below_conduction_edge_in_hse06_ev": 5.69}, {"from_charge": "+1", "to_charge": "0", "above_valence_edge_in_hse06_ev": 3.5, "below_conduction_edge_in_hse06_ev": 2.23}, {"from_charge": "0", "to_charge": "+1", "above_valence_edge_in_hse06_ev": 0.17, "below_conduction_edge_in_hse06_ev": 5.56}, {"from_charge": "−1", "to_charge": "0", "above_valence_edge_in_hse06_ev": 2.42, "below_conduction_edge_in_hse06_ev": 3.31}], "u_by_charge_in_hse06_ev": {"+1": -0.54, "0": 2.85}, "states_in_hse06": [{"charge": "+2", "unpaired_electrons": 0, "lowest_of_the_charges_tried_at_fermi_levels": "below 1.91 eV", "formation_energy_in_r2scan_ev": 3.73, "correction_included_in_hse06_ev": 0.78, "bonds_of_the_added_As": "O at 1.67, O at 1.67, O at 1.69, O at 1.71 Å", "unpaired_electrons_tried_in_either_method": [0], "starts": {"HSE06": 1, "r²SCAN": 11}, "largest_force_ev_per_angstrom": 0.044, "relaxed_positions_of_atoms_that_moved_over_0.15_angstrom": {"Al2": [7.58, 3.77, 3.8], "Hf36": [7.71, 6.45, 9.13], "O43": [8.01, 4.7, 1.67], "O73": [7.12, 7.42, 2.55], "O107": [7.64, 9.85, 2.94]}}, {"charge": "+1", "unpaired_electrons": 1, "carriers": "on or beside the defect", "formation_energy_in_r2scan_ev": 4.93, "correction_included_in_hse06_ev": 0.26, "bonds_of_the_added_As": "O at 1.73, O at 1.79, O at 1.79, O at 1.94 Å", "atoms_with_most_spin": [{"atom": "As112", "spin": 0.38}, {"atom": "O43", "spin": 0.26, "from_the_added_atom_angstrom": 1.9, "bonds": "Al at 1.80, As at 1.94, Hf at 2.19, Al at 2.27 Å"}, {"atom": "O73", "spin": 0.16, "from_the_added_atom_angstrom": 1.8, "bonds": "As at 1.79, Al at 1.82, Al at 1.85 Å"}], "unpaired_electrons_tried_in_either_method": [1], "starts": {"HSE06": 1, "r²SCAN": 12}, "largest_force_ev_per_angstrom": 0.027, "relaxed_positions_of_atoms_that_moved_over_0.15_angstrom": {"O43": [7.99, 4.35, 1.54], "O101": [6.63, 5.96, 0.22], "As112": [7.74, 6.27, 1.59]}}, {"charge": "0", "unpaired_electrons": 0, "carriers": "on or beside the defect", "lowest_of_the_charges_tried_at_fermi_levels": "above 1.91 eV and below 4.48 eV", "formation_energy_in_r2scan_ev": 5.79, "bonds_of_the_added_As": "O at 1.77, O at 1.80, O at 1.89 Å", "unpaired_electrons_tried_in_either_method": [0, 2], "starts": {"HSE06": 1, "r²SCAN": 18}, "largest_force_ev_per_angstrom": 0.019, "relaxed_positions_of_atoms_that_moved_over_0.15_angstrom": {"O43": [7.94, 4.01, 1.61], "O73": [7.11, 7.76, 2.52], "O76": [6.97, 2.2, 3.14], "O101": [6.72, 5.96, 0.27], "O108": [8.69, 7.29, 0.42], "As112": [7.89, 6.36, 1.7]}}, {"charge": "−1", "unpaired_electrons": 1, "carriers": "on or beside the defect", "lowest_of_the_charges_tried_at_fermi_levels": "above 4.48 eV", "formation_energy_in_r2scan_ev": 9.42, "correction_included_in_hse06_ev": -0.02, "bonds_of_the_added_As": "O at 1.82, O at 1.83 Å", "atoms_with_most_spin": [{"atom": "As112", "spin": 0.65}], "unpaired_electrons_tried_in_either_method": [1], "starts": {"HSE06": 1, "r²SCAN": 17}, "largest_force_ev_per_angstrom": 0.029, "relaxed_positions_of_atoms_that_moved_over_0.15_angstrom": {"Al10": [6.28, 9.32, 2.1], "Al15": [0.59, 9.04, 3.68], "Al21": [8.33, 8.37, 3.86], "Hf29": [4.82, 6.69, 10.87], "O43": [7.93, 4.07, 1.55], "O52": [0.88, 7.12, 5.3], "O66": [7.52, 4.5, 8.65], "O73": [7.15, 7.91, 2.68], "O93": [4.04, 5.06, 9.96], "O101": [6.54, 5.73, -0.25], "O107": [7.58, 10.23, 3.18], "O108": [8.52, 7.2, 0.47], "As112": [7.7, 6.37, 1.88]}}]}